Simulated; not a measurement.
{"formula": "K2CoBr4", "space_group": "P2_1/m", "property": "magnetic ordering temperature, exchange couplings and magnons", "method": {"name": "r²SCAN+U+rVV10 (U = 2.3 eV on Co) fit to collinear orders' energies, with a classical Monte Carlo", "program": "The DFT code and UppASD 6.0.2", "known_error": "On oxides and fluorides with a U it was mostly too low, and came within a quarter of the measured ordering temperature for 7 of 9 in our first test but only 1 of 11 in a second, where it gave 0.1 to 2 times the measured one, and it was far too high for a ferromagnetic iodide."}, "notes": ["These values belong to the calculated collinear order, which may well not be the real one, and another order would have others.", "The couplings are from the energies of collinear orders, with the relaxed crystal held. 17 runs were made, in cells of up to 28 atoms. The k-meshes have 12 to 24 points.", "The model leaves out anisotropy, which can hold a collinear order against a small gain.", "The Curie–Weiss temperature is much rougher than an ordering temperature, and can have the wrong sign where couplings compete.", "A coupling's neighbours are the number of such pairs that an atom of its first site has, on average.", "With the same couplings, quantum spins S would have mean-field and Curie–Weiss temperatures (S + 1)/S times as large as these classical ones.", "With a U the couplings and magnons may still be too strong. Classical spins order too low, which can hide that in the temperature.", "The remaining notes are on the crystal's structure and ground state.", "In our tests on five chlorides and bromides, the gap in r²SCAN with a U was up to 1.5 eV too narrow.", "r²SCAN+U+rVV10 can choose the wrong magnetic order, or give one to a crystal that really has none."], "caution": "Some of these results are doubtful; see the notes after them.", "structure": {"cell": {"a": 7.205, "b": 7.317, "c": 8.978, "beta": 108.64}, "sites": [["K", "2e", 0.2162, 0.25, 0.0507], ["K", "2e", 0.272, 0.25, 0.5712], ["Co", "2e", 0.7806, 0.25, 0.2033], ["Br", "2e", 0.5819, 0.25, 0.374], ["Br", "2e", 0.6003, 0.25, 0.9255], ["Br", "4f", -0.0044, 0.4955, 0.7363]], "relaxed_in": "r²SCAN+U+rVV10 (U = 2.3 eV on Co)", "starting_structure": "a calculated one from the Alexandria database"}, "values": {"neel_temperature_K": null, "mean_field_temperature_K": null, "curie_weiss_temperature_K": -6.4, "model_keeps_the_order": false, "magnon_bandwidth_meV": null, "mean_spins_with_what_they_induce_μB": {"Co": 3.0}, "chief_couplings": [{"pair": "Co–Co", "distance_Å": 5.8, "neighbours": 2, "spins": "half opposed", "J_meV": -0.02}, {"pair": "Co–Co", "distance_Å": 6.4, "neighbours": 2, "spins": "half opposed", "J_meV": -0.06}, {"pair": "Co–Co", "distance_Å": 6.64, "neighbours": 2, "spins": "half opposed", "J_meV": -0.12}, {"pair": "Co–Co", "distance_Å": 7.21, "neighbours": 2, "spins": "opposed", "J_meV": -0.03}, {"pair": "Co–Co", "distance_Å": 7.32, "neighbours": 2, "spins": "opposed", "J_meV": -0.55}, {"pair": "Co–Co", "distance_Å": 8.48, "neighbours": 2, "spins": "half opposed", "J_meV": -0.03}, {"pair": "Co–Co", "distance_Å": 8.98, "neighbours": 2, "spins": "parallel", "J_meV": -0.02}]}, "ground_state": {"method": "r²SCAN+U+rVV10", "program": "dft", "energy_above_hull_meV_per_atom": 0, "magnetic_order": "antiferromagnetic"}, "notes_on_the_results": {"notes": ["They are fitted to E = −Σ J e·e over pairs of unit vectors, so a positive J favours parallel spins. There are 7 couplings, out to 9.0 Å, which take in those of longer bonds. The fit misses the energies by 0.00 meV per spin, where those energies span 1.4 meV per spin.", "All of one atom's couplings add up to: Co +1.12 meV. In such a sum each counts as positive where it favours this order. In the model, parallel spins lie 1.4 meV per spin above this order, with the structure held.", "Cooled in UppASD, the model ends in another collinear order, 0.04 meV per spin below this order. That gain is 6.8% of the cooled state's energy. In that state the Co–Co pairs at 6.40 Å that are opposed in this order have a mean cosine of +0.98, and the Co–Co pairs at 6.40 Å that are parallel in this order have a mean cosine of −0.98.", "In a classical Monte Carlo (UppASD) the cooled state orders at 1.8 K, against 4.7 K in mean field. Since that state isn't the collinear order that was calculated, neither of its temperatures is given as a value. In one direction the order has next to no stiffness, so the Monte Carlo's figure depends much on the shape of the sample that was simulated, and isn't given as a value."]}, "run_times": {"this_property": ["r²SCAN+U+rVV10 single point, 15 runs (28 atoms, 12 k-points, spin-polarised): 8 to 29 s each on 16 vCPUs, summing to 4.9 min.", "r²SCAN+U+rVV10 single point, 2 runs (14 atoms, 24 k-points, spin-polarised): 45 to 56 s each on 4 vCPUs (Intel Xeon).", "UppASD, classical Heisenberg Monte Carlo temperature scan with the model's ground state (4 spins and 28 couplings per cell, supercells of some thousands of spins): 27 s on 16 vCPUs (AMD EPYC).", "Together these used 93 vCPU-minutes."]}}